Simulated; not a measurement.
{"material": "amorphous SiO₂/largely crystalline HfO₂ with an oxide layer of 75% Dy and 25% Ca", "family": "dipole layers between amorphous silica and largely crystalline hafnia", "design": {"dopant": "Ca", "codopant": "Dy", "share": 75}, "added_cations_1e14_per_cm2": {"Ca": 1.81, "Dy": 5.44}, "method": "Learned potentials made this structure. NEP89 quenched the two films, and PET-MAD relaxed them, and then, with every mass set to 25 u, melted the middle of the stack at 5000 K, held it at 3200 K for 4.5 ps, cooled it to 1400 K in 9 ps and then to 100 K, and relaxed it. r²SCAN in our DFT code at 500 eV (PAW, Γ point, dipole correction) then relaxed it for up to 12 steps, towards 0.12 eV/Å. Atoms tagged 0 stayed where the potentials put them, and those tagged 2 moved as one body. The undoped stacks' and crystalline oxides' values were calculated beforehand in our DFT code, with the same PAW files. A threshold shift is the vacuum step of a blank, which is the same stack with a layer of HfO₂, less this stack's. The learned potential is poor for open 4f shells, so it melted Y in place of Dy, and only the DFT relaxation tells the two apart. There Dy is trivalent, with its 4f electrons held in the core, so their levels are left out of the gap.", "check_against_measurements": "This method missed its check: for six elements, differences between mean shifts were 0.32 V off, where 0.25 was allowed and predicting no change gives 0.44. That supports a large change's direction, and not its size. The other quantities are unchecked. No measured shift was compared for Ca. Measured with Dy alone, in other stacks: about −0.25 V from a 1 nm cap, of which an unknown share reached the interface (Van Elshocht et al., Journal of Vacuum Science and Technology B 27, 209, 2009).", "limits": "There is no silicon channel, gate metal or fixed charge, and the layer was put at the interface by hand. The potentials have no explicit long-range electrostatics. PET-MAD's energies favour large dipoles more than r²SCAN's do, so it probably exaggerates differences between layers. The slab's free faces can set its gap. The melt's height is fixed by an assumed volume for each oxide, which the added thickness mostly repeats.", "note": "This is one small glass. Its step scatters from glass to glass by 0.6 to 1.2 V, depending on the layer, so only the mean of many is a prediction. A state's shares are as our DFT code divides it among the atoms, and another division would give other shares.", "caution": "Some of these results are doubtful; see the notes after them.", "zero_of_the_shifts": "The blank only adds HfO₂ to HfO₂, which should shift nothing, yet its vacuum step lies 0.26 ± 0.05 V from that of the stack with no layer, for an unknown cause. So the zero of these shifts is unsure by about that much, and those from the blank were mostly more negative than the measured ones.", "threshold_shift_of_all_cells_V": {"mean": -0.595, "standard_error": 0.078, "cells": 128, "mean_from_the_stack_with_no_layer": -0.33}, "r2SCAN": {"vacuum_step_hafnia_less_silica_eV": -0.105, "slab_gap_eV": 3.282, "highest_filled_state_shares": {"O": 0.94, "Si": 0.0, "Hf": 0.03, "Ca": 0.0, "Dy": 0.03}, "lowest_empty_state_shares": {"O": 0.68, "Si": 0.2, "Hf": 0.0, "Ca": 0.11, "Dy": 0.01}, "threshold_shift_V": -1.72, "largest_force_left_eV_per_angstrom": 1.287, "dopants": {"Ca": {"effective_coordination_number": 3.97, "oxygen_bond_angstrom": 2.288, "share_of_its_oxygens_on_Si": 0.44, "share_of_its_oxygens_on_Hf": 0.67}, "Dy": {"effective_coordination_number": 5.0, "oxygen_bond_angstrom": 2.243, "share_of_its_oxygens_on_Si": 0.16, "share_of_its_oxygens_on_Hf": 0.84}}, "Si_O_Si_bridges": 44, "oxygens_on_one_Si": 8, "O_O_bonds": 0}, "structure_from_the_learned_potentials": {"cell_angstrom": [10.5, 10.5, 29.0], "elements": "O Si O O O O O O Si Si O O O Si O O O Si O O Si O O O Si Si O Si Si Si Si O O O O O O Si Si O Si O Si O O O O O Si Si O O O Si O O O Si O O Si O Si O O Si Si O O O O O Hf O O O Hf O O O O O O O O O Hf O Hf O O O O O O O Hf O O O O O Hf O Hf O O O Hf O Hf Hf Hf O O O Hf O Hf Hf O O O Hf Hf O Hf O Hf O O Hf O O O Hf O Hf Hf Hf O Hf O O Ca O O Dy O O O O O Dy O O Dy O Ca Dy O Dy Dy", "tags": "1100001100011111010100011011000110001000100101011100010010010101011010002121112222112222121221221112211112122222121211112112212221221111121221111111111111111111111", "positions_angstrom": [[9.058, 2.887, 11.878], [0.834, 1.044, 9.322], [7.84, 9.416, 5.694], [8.157, 5.403, 7.484], [1.144, 0.239, 5.941], [3.814, 4.537, 5.682], [6.479, 8.97, 10.509], [6.724, 0.963, 9.765], [5.002, 1.686, 6.216], [2.759, 5.348, 6.644], [5.724, 2.92, 5.471], [3.73, 1.801, 11.667], [4.366, 10.388, 9.794], [3.339, 0.287, 11.005], [7.41, 4.8, 11.394], [6.238, 6.894, 12.164], [7.448, 3.324, 8.992], [8.968, 4.485, 11.58], [1.737, 1.59, 8.063], [2.056, 9.157, 14.909], [8.158, 5.497, 5.856], [0.932, 2.723, 5.743], [3.029, 6.828, 6.063], [9.447, 4.776, 9.908], [9.761, 9.245, 11.779], [9.995, 9.21, 8.746], [9.832, 8.672, 10.239], [10.348, 1.896, 11.878], [6.322, 9.556, 6.26], [4.019, 7.942, 6.678], [8.679, 4.283, 8.534], [5.335, 5.788, 10.002], [9.83, 5.275, 12.632], [1.177, 5.092, 6.543], [6.14, 9.698, 7.878], [0.122, 8.522, 5.698], [9.852, 8.859, 14.861], [4.744, 5.787, 8.54], [5.435, 4.437, 5.925], [9.903, 0.354, 8.796], [5.963, 5.456, 11.489], [5.652, 0.36, 5.6], [0.051, 3.935, 6.321], [4.997, 4.318, 12.138], [9.838, 3.474, 7.716], [2.732, 4.123, 10.921], [8.956, 8.503, 7.734], [1.869, 0.226, 10.266], [0.734, 8.468, 14.184], [6.188, 2.337, 9.104], [4.578, 7.365, 8.115], [5.369, 8.294, 5.846], [9.338, 4.465, 5.367], [6.735, 8.443, 12.028], [8.583, 6.984, 5.456], [2.973, 9.179, 6.588], [0.397, 2.273, 10.281], [1.333, 9.26, 6.545], [5.412, 1.902, 7.762], [0.973, 2.197, 12.94], [9.041, 8.372, 6.112], [3.392, 9.775, 12.215], [1.845, 1.586, 6.443], [9.74, 0.371, 11.779], [5.596, 4.886, 7.487], [4.078, 3.358, 11.162], [5.923, 10.073, 9.462], [3.397, 1.702, 6.034], [0.556, 8.743, 12.57], [3.217, 5.222, 8.227], [0.969, 8.95, 8.101], [6.674, 5.241, 5.226], [6.229, 7.724, 23.347], [3.911, 3.868, 17.912], [10.185, 5.986, 23.721], [0.872, 9.473, 19.451], [7.797, 9.24, 18.196], [6.736, 7.58, 18.519], [2.127, 9.482, 23.768], [4.932, 9.473, 23.717], [2.446, 4.227, 21.944], [10.226, 4.238, 21.757], [3.794, 9.526, 20.067], [1.424, 3.869, 18.746], [2.128, 5.976, 23.762], [7.701, 0.728, 21.956], [6.227, 0.725, 23.344], [7.373, 9.478, 23.774], [10.219, 4.388, 19.658], [10.232, 0.729, 21.76], [4.295, 3.778, 14.931], [10.178, 2.489, 23.711], [2.451, 0.727, 21.953], [6.099, 9.146, 13.322], [4.982, 7.719, 21.759], [7.704, 7.732, 21.963], [2.93, 7.117, 15.738], [5.959, 10.144, 18.524], [4.328, 0.67, 14.625], [4.975, 4.224, 21.751], [2.121, 2.481, 23.762], [8.59, 0.76, 18.227], [4.701, 0.738, 19.648], [9.224, 6.192, 15.691], [4.112, 9.233, 14.005], [10.234, 7.743, 21.768], [1.851, 5.391, 16.345], [7.698, 4.233, 21.951], [3.566, 5.976, 22.234], [7.369, 2.478, 23.762], [8.816, 5.982, 22.247], [0.978, 4.23, 23.34], [2.359, 2.459, 17.634], [4.981, 0.72, 21.756], [8.877, 9.428, 20.116], [4.931, 5.969, 23.713], [2.509, 5.604, 18.262], [2.391, 7.654, 17.779], [10.383, 7.796, 19.652], [7.669, 2.618, 18.298], [4.926, 2.477, 23.71], [6.486, 2.482, 16.699], [9.353, 7.909, 17.952], [0.984, 7.732, 23.35], [0.978, 0.731, 23.345], [3.916, 5.825, 19.861], [3.567, 9.477, 22.239], [7.374, 5.975, 23.772], [8.811, 2.482, 22.237], [6.489, 4.532, 18.401], [10.183, 9.49, 23.731], [3.562, 2.478, 22.233], [9.116, 4.051, 17.985], [3.667, 2.484, 20.135], [4.265, 8.94, 16.294], [5.38, 4.496, 16.352], [9.247, 2.529, 20.108], [6.224, 4.226, 23.339], [10.125, 0.604, 19.606], [8.82, 9.482, 22.251], [2.452, 7.73, 21.956], [4.998, 4.038, 19.652], [0.995, 6.133, 19.56], [6.231, 2.275, 19.669], [1.238, 4.31, 9.548], [5.018, 3.104, 9.872], [7.312, 9.396, 16.255], [7.978, 7.827, 14.879], [8.363, 8.543, 12.355], [1.784, 2.418, 15.817], [4.036, 7.27, 14.15], [4.279, 6.175, 17.033], [1.234, 6.922, 14.366], [3.007, 2.287, 14.098], [6.702, 5.86, 15.842], [9.004, 5.991, 20.073], [0.196, 5.121, 14.805], [0.95, 1.231, 18.296], [1.974, 9.814, 17.38], [4.647, 8.011, 18.535], [3.749, 0.954, 17.789], [8.057, 6.004, 17.628], [5.554, 0.385, 16.376]]}, "structure_after_r2SCAN": {"cell_angstrom": [10.5, 10.5, 29.0], "elements": "O Si O O O O O O Si Si O O O Si O O O Si O O Si O O O Si Si O Si Si Si Si O O O O O O Si Si O Si O Si O O O O O Si Si O O O Si O O O Si O O Si O Si O O Si Si O O O O O Hf O O O Hf O O O O O O O O O Hf O Hf O O O O O O O Hf O O O O O Hf O Hf O O O Hf O Hf Hf Hf O O O Hf O Hf Hf O O O Hf Hf O Hf O Hf O O Hf O O O Hf O Hf Hf Hf O Hf O O Ca O O Dy O O O O O Dy O O Dy O Ca Dy O Dy Dy", "tags": "1100001100011111010100011011000110001000100101011100010010010101011010002121112222112222121221221112211112122222121211112112212221221111121221111111111111111111111", "positions_angstrom": [[8.657, 2.844, 11.722], [0.751, 1.198, 9.3], [7.84, 9.416, 5.694], [8.157, 5.403, 7.484], [1.144, 0.239, 5.941], [3.814, 4.537, 5.682], [6.189, 8.944, 10.47], [6.632, 0.951, 9.792], [5.002, 1.686, 6.216], [2.759, 5.348, 6.644], [5.724, 2.92, 5.471], [3.808, 1.637, 11.688], [4.218, 10.436, 9.624], [3.243, 0.254, 10.9], [7.483, 5.204, 11.56], [5.916, 6.942, 12.234], [7.448, 3.324, 8.992], [8.857, 4.433, 11.486], [1.737, 1.59, 8.063], [1.567, 8.962, 14.882], [8.158, 5.497, 5.856], [0.932, 2.723, 5.743], [3.029, 6.828, 6.063], [9.345, 4.844, 9.898], [9.469, 9.212, 11.727], [9.995, 9.21, 8.746], [9.723, 8.624, 10.209], [9.99, 1.868, 11.741], [6.322, 9.556, 6.26], [4.019, 7.942, 6.678], [8.679, 4.283, 8.534], [5.323, 5.755, 10.016], [10.043, 4.938, 12.389], [1.177, 5.092, 6.543], [6.14, 9.698, 7.878], [0.122, 8.522, 5.698], [9.373, 8.546, 14.779], [4.744, 5.787, 8.54], [5.435, 4.437, 5.925], [9.903, 0.354, 8.796], [5.919, 5.496, 11.524], [5.652, 0.36, 5.6], [0.051, 3.935, 6.321], [5.21, 4.186, 12.137], [9.838, 3.474, 7.716], [2.794, 3.933, 11.328], [8.956, 8.503, 7.734], [1.741, 0.388, 10.29], [0.29, 8.219, 14.162], [6.166, 2.346, 9.11], [4.578, 7.365, 8.115], [5.369, 8.294, 5.846], [9.338, 4.465, 5.367], [6.406, 8.492, 12.007], [8.583, 6.984, 5.456], [2.973, 9.179, 6.588], [0.168, 2.369, 10.255], [1.333, 9.26, 6.545], [5.412, 1.902, 7.762], [0.532, 2.171, 12.88], [9.041, 8.372, 6.112], [3.18, 9.58, 11.953], [1.845, 1.586, 6.443], [9.427, 0.331, 11.667], [5.596, 4.886, 7.487], [4.18, 3.217, 11.284], [5.79, 10.101, 9.416], [3.397, 1.702, 6.034], [0.207, 8.652, 12.567], [3.217, 5.222, 8.227], [0.969, 8.95, 8.101], [6.674, 5.241, 5.226], [5.628, 7.496, 23.107], [3.4, 3.665, 17.707], [9.584, 5.757, 23.481], [0.293, 9.251, 19.243], [7.237, 8.987, 17.997], [6.253, 7.314, 18.409], [1.526, 9.253, 23.528], [4.331, 9.245, 23.477], [1.845, 3.998, 21.704], [9.625, 4.009, 21.517], [3.185, 9.34, 19.855], [0.932, 3.66, 18.589], [1.527, 5.747, 23.522], [7.1, 0.499, 21.716], [5.626, 0.496, 23.104], [6.772, 9.25, 23.534], [9.692, 4.16, 19.441], [9.631, 0.5, 21.52], [3.805, 3.773, 14.687], [9.576, 2.26, 23.471], [1.85, 0.498, 21.713], [5.715, 9.204, 13.26], [4.381, 7.49, 21.519], [7.103, 7.503, 21.723], [2.618, 6.99, 15.611], [5.408, 9.873, 18.364], [3.716, 0.562, 14.508], [4.374, 3.995, 21.511], [1.52, 2.252, 23.523], [8.039, 0.534, 17.981], [4.156, 0.518, 19.414], [8.789, 5.825, 15.468], [3.682, 9.103, 13.839], [9.633, 7.514, 21.528], [1.414, 5.319, 16.258], [7.097, 4.004, 21.711], [2.965, 5.747, 21.994], [6.768, 2.249, 23.522], [8.215, 5.753, 22.007], [0.377, 4.002, 23.1], [1.808, 2.286, 17.424], [4.38, 0.492, 21.516], [8.308, 9.21, 19.878], [4.33, 5.741, 23.473], [2.023, 5.421, 18.116], [2.081, 7.474, 17.735], [9.81, 7.572, 19.435], [7.155, 2.398, 18.07], [4.326, 2.248, 23.47], [5.957, 2.286, 16.482], [8.813, 7.666, 17.709], [0.383, 7.503, 23.111], [0.377, 0.502, 23.105], [3.423, 5.607, 19.717], [2.966, 9.248, 21.999], [6.772, 5.746, 23.532], [8.21, 2.253, 21.997], [6.002, 4.302, 18.222], [9.582, 9.261, 23.492], [2.961, 2.249, 21.993], [8.629, 3.799, 17.753], [3.113, 2.257, 19.896], [3.85, 8.759, 15.963], [4.91, 4.319, 16.17], [8.674, 2.303, 19.867], [5.623, 3.997, 23.099], [9.562, 0.388, 19.354], [8.219, 9.253, 22.011], [1.851, 7.501, 21.716], [4.493, 3.767, 19.438], [0.44, 5.927, 19.333], [5.684, 2.031, 19.432], [1.082, 5.105, 10.808], [4.966, 3.08, 9.875], [6.788, 9.114, 16.068], [7.51, 7.518, 14.762], [8.041, 8.552, 12.256], [1.235, 2.606, 15.615], [3.546, 7.147, 13.89], [3.873, 5.984, 16.92], [0.838, 6.691, 14.247], [2.537, 2.25, 13.915], [6.239, 5.678, 15.666], [8.449, 5.747, 19.821], [-0.072, 4.794, 14.791], [0.415, 1.013, 18.047], [1.58, 9.577, 17.33], [4.184, 7.622, 18.81], [3.234, 0.779, 17.551], [7.587, 5.759, 17.451], [5.048, 0.14, 16.195]]}, "notes_on_the_results": {"known_limit": "Where our DFT code holds a lanthanide's 4f shell in the core, it uses pslibrary's PAW files with an added f projector. That projector was set by agreement with VASP, so a repeat in VASP isn't wholly independent. "}, "run_times": ["melt and quench of 2 cells with the learned potential PET-MAD, 64 runs (163 atoms): 2,611 to 8,496 s each on 4 vCPUs (AMD EPYC, Intel Xeon).", "r²SCAN relaxation in our DFT code, 128 runs (163 atoms): 133 to 1,072 s each on 16 vCPUs (AMD EPYC, Intel Xeon).", "HSE06 single point in our DFT code, 4 runs (163 atoms): 507 to 1,267 s each on 16 vCPUs (AMD EPYC, Intel Xeon)."]}